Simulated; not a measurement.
{"formula": "Sn2Se3S", "space_group": "Pm", "property": "band gap", "method": {"name": "HSE06, without phonons or spin–orbit coupling, but for the values that name the coupling", "program": "dft", "known_error": "In our tests on 150 semiconductors to which it gave 1 to 4 eV, HSE06 missed the measured gap by 0.3 eV on average, and was up to about 1 eV too narrow in ionic ones."}, "notes": ["HSE06's band edges were sought on its k-mesh, at points where the ground state's bands lie at or near their edges, and where its own levels pointed to a narrower gap. So a place that symmetry doesn't fix is usually taken from those bands, and is only rough.", "The change that spin–orbit coupling makes to the gap is from HSE06 made self-consistent with it.", "Coordinates of k are in the reciprocal axes of the conventional cell."], "structure": {"cell": {"a": 6.179, "b": 3.786, "c": 6.551, "beta": 89.97}, "sites": [["Sn", "1a", 0, 0, 0], ["Sn", "1b", 0.0035, 0.5, 0.4957], ["Se", "1a", 0.2595, 0, 0.3298], ["Se", "1a", 0.7449, 0, 0.6635], ["Se", "1b", 0.2568, 0.5, 0.8321], ["S", "1b", 0.7692, 0.5, 0.1662]], "relaxed_in": "r²SCAN+rVV10", "starting_structure": "a calculated one from the Open Quantum Materials Database"}, "values": {"band_gap_eV": 1.36, "gap_type": "indirect", "valence_top_at": "zone-boundary point k = (0, 0, 0.5)", "conduction_bottom_at": "near k = (0.33, 0.49, −0.48)", "least_direct_gap_eV": 1.5, "least_direct_gap_at": "near k = (0.33, 0, −0.12)", "band_gap_with_spin_orbit_eV": 1.33, "least_direct_gap_with_spin_orbit_eV": 1.47}, "ground_state": {"method": "r²SCAN+rVV10", "program": "dft", "energy_above_hull_meV_per_atom": 6, "band_gap_eV": 0.98, "band_gap_with_spin_orbit_eV": 0.95, "magnetic_order": "none"}, "run_times": {"this_property": ["HSE06 single point with band energies, 2 runs (6 atoms): 14 s (45 k-points, bands at 3 k-points) and 27 s (96 k-points, bands at 9 k-points) on 16 vCPUs (AMD EPYC).", "HSE06+SOC single point with band energies (6 atoms, 45 k-points, bands at 3 k-points): 76 s on 16 vCPUs (AMD EPYC).", "Together these used 31 vCPU-minutes."]}}